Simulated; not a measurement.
{"formula": "Ba2Au2In3", "space_group": "C2/m", "property": "optical response and colour of a metal", "method": {"name": "r²SCAN", "program": "dft", "known_error": "In our tests on 21 metals, its reflectance near 633 nm missed the measured one by 4 percentage points in the median, but by 19 to 28 in copper, TiN and AuAl₂, and in an earlier test by 38 in VN."}, "notes": ["The spectrum is that of independent particles, without local fields or spin–orbit coupling. The free electrons' damping isn't calculated, but taken as 0.1 eV. The transitions between bands are smeared by 0.1 eV, and their lifetimes, which would smooth peaks and dips, are left out.", "A reflectance is a flat surface's at normal incidence, and the colour is that of its mirror reflection in daylight. They and ε are means over polarisations. The film is free-standing and has that mean ε, and the sunlight is AM1.5G. The sphere is far smaller than the wavelength, and a value for a range is a mean over photon energy.", "r²SCAN puts the filled d bands of Au too high, so any transitions from them begin too low, in a true metal by some tenths of an eV.", "The lowest plasmon is taken as the first energy at which ε₁ rises through zero with an ε₂ under 2, or under 5 if that zero is sharp. The strongest peak of energy loss can lie far higher. Over 8 eV ε₁ often grazes zero, so the plasmon can be many eV wide, and another zero could have counted. Its energy hasn't been tested against measurement."], "structure": {"cell": {"a": 12.214, "b": 4.59, "c": 8.323, "beta": 119.69}, "sites": [["Ba", "4i", 0.3672, 0, 0.2268], ["Au", "4i", 0.3525, 0, 0.7902], ["In", "2a", 0, 0, 0], ["In", "4i", 0.1403, 0, 0.4329]], "relaxed_in": "r²SCAN", "starting_structure": "a calculated one from the Alexandria database"}, "values": {"unscreened_plasma_energy_of_free_electrons_eV": 3.82, "least_unscreened_plasma_energy_over_polarisations_eV": 3.0, "polarisation_of_plasmon_and_onset": "in the direction in which the crystal conducts best", "lowest_plasmon_eV": 9.32, "interband_onset_eV": null, "reflectance_percent": {"450 nm": 51, "550 nm": 60, "633 nm": 63, "650 nm": 63}, "permittivity_at_633_nm": {"ε1": -9.6, "ε2": 17}, "interband_ε2": {"0.5 eV": 71, "0.75 eV": 47, "1 eV": 40, "1.25 eV": 34, "1.5 eV": 24, "2 eV": 16, "3 eV": 9.5, "5 eV": 4.3}, "plasmonic_quality_−ε1/ε2_at_633_nm": 0.57, "colour_CIELAB": {"L*": 82, "a*": 1, "b*": 8, "C*": 8}, "sunlight_absorbed_by_an_opaque_piece_percent": 37, "daylight_through_a_10_nm_film_percent": 31, "width_of_hyperbolic_range_eV": 0.0, "absorption_of_a_small_sphere_in_water_um2_per_um3": {"400 to 700 nm": 21, "700 to 1350 nm": 4.9}, "mean_interband_ε2_from_800_to_2500_nm": 40}, "ground_state": {"method": "r²SCAN", "program": "dft", "energy_above_hull_meV_per_atom": 90, "magnetic_order": "none"}, "notes_on_the_results": {"notes": ["The free electrons' plasma energy is 3.82 eV (4.3 at 46° from c, 4.0 along b and 3.0 at 17° from a). The plasmon is given for light polarised in the direction in which the crystal conducts best. With the transitions between bands, the lowest plasmon lies at 9.32 eV, where that polarisation's ε₁ rises through zero and ε₂, with the free electrons' part, is 0.85.", "For light polarised in the direction in which the crystal conducts best, the ε₂ of the transitions between bands is already over 1 at 0.3 eV, the lowest energy that is looked at, so no onset is given. A clear window, in which it stays under 1 just above the plasmon, is looked for only where the plasmon lies under 5 eV.", "At 633 nm, by axis, ε is −16 + 19i at 45° from c, −9.4 + 17i along b and −3.8 + 15i at 15° from a. Depending on the polarisation, the reflectance runs from 55 to 72%, a contrast of 17 points.", "The absorption of a small sphere of it in water has no strong, clear peak between 0.5 and 5 eV, but rises to 117 μm² per μm³ by 5 eV. The sphere's plasmon needs ε₁ near −3.5 and a small ε₂.", "From 2.68 eV to 3.67 eV, ε₁ is negative for one polarisation and positive for another, and that is the widest of several such stretches. But to count as hyperbolic it has to be larger in size than ε₂ in both, and no such range is 0.05 eV wide. Within that stretch it comes nearest at 3.32 eV, where ε is −6.5 + 7.9i at 54° from c and 1.0 + 7.5i at 24° from a."]}, "run_times": {"this_property": ["r²SCAN single point with independent-particle optics (7 atoms, 288 k-points, 116 bands, k·p interpolation between the k-points): 2.4 min on 4 vCPUs (AMD EPYC)."]}}